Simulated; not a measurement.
{"formula": "CuAlGeS4", "space_group": "I-4", "property": "Pockels effect", "method": {"name": "r²SCAN perturbation theory for χ⁽²⁾, the Raman tensors, the Born charges and the vibrations at Γ, in a clamped cell at 0 K and at low optical frequency", "program": "The DFT code, with our own scripts for combining those by Veithen, Gonze and Ghosez's formula", "known_error": "In our tests on ten bulk crystals with gaps over 1.5 eV in r²SCAN, a main entry was typically 16% from the measured one and 0.6 to 1.3 times it, but three or four times off against films of AlN and GaN, and other entries were rougher."}, "notes": ["r is in Voigt's notation, with x, y and z along a, b and c. Symmetry gives the entries that aren't listed, and all change sign in the inverted crystal.", "Each largest value is over all polarisations of the light and directions of the field. The field's sense, which isn't given, is the one that makes r positive, and its parts' signs follow that.", "A field E changes the refractive index n by −n³rE/2.", "Copper's filled 3d levels lie too high in r²SCAN, which often makes the gap far too narrow, so the electrons' response may be several times too large.", "The remaining notes are on the crystal's structure and ground state.", "r²SCAN puts Cu's and Ag's filled d levels too high, so such a compound's gap is typically 0.6 to 1.1 eV too narrow, and can close."], "structure": {"cell": {"a": 5.255, "c": 10.185}, "sites": [["Cu", "2a", 0, 0, 0], ["Al", "2c", 0, 0.5, 0.25], ["Ge", "2b", 0, 0, 0.5], ["S", "8g", 0.2391, 0.2496, 0.6287]], "relaxed_in": "r²SCAN", "starting_structure": "a guess, made by putting other elements into another crystal's structure, and relaxing or resizing it with learned potentials"}, "values": {"largest_r_pm_per_V": 2.42, "largest_n3r_pm_per_V": 40.8, "largest_n3r_over_the_permittivity_along_the_field_pm_per_V": 4.6, "of_the_largest_r": {"light_polarised": "at θ = 59° from z and φ = 31° from x", "field": "at θ = 46° from z and φ = 32° from x", "electrons_part_pm_per_V": 1.66, "ions_part_pm_per_V": 0.76, "clamped_permittivity_along_the_field": 8.86, "vibrations_that_give_most": [{"frequency_cm-1": 214, "part_pm_per_V": 0.51, "kinetic_energy": "74% on S and 21% on Al"}, {"frequency_cm-1": 246, "part_pm_per_V": 0.37, "kinetic_energy": "55% on S, 22% on Ge, 12% on Al and 11% on Cu"}, {"frequency_cm-1": 384, "part_pm_per_V": -0.27, "kinetic_energy": "71% on S and 28% on Ge"}]}, "r_pm_per_V": {"r63": -2.02, "r41": -1.78, "r13": -1.04, "r51": -0.88}, "electrons_parts_pm_per_V": {"r63": -1.02, "r41": -1.1, "r13": -1.07, "r51": -1.16}, "ions_parts_pm_per_V": {"r63": -1.0, "r41": -0.68, "r13": 0.03, "r51": 0.27}, "refractive_indices_for_light_polarised": {"across c": 2.587, "along c": 2.491}}, "ground_state": {"method": "r²SCAN", "program": "dft", "energy_above_hull_meV_per_atom": 3, "magnetic_order": "none"}, "notes_on_the_results": {"notes": ["The electrons' response keeps r²SCAN's own gap, which is about 2.1 eV on its k-mesh, though a mesh can miss the band edges. The cell is clamped, as above its acoustic resonances, so the part that a piezoelectric strain adds is left out.", "The product n³r is largest for about the same light and field as r.", "The ratio of n³r to the clamped permittivity along the field is largest for about the same light and field as r."]}, "run_times": {"this_property": ["r²SCAN DFPT Raman tensors and χ⁽²⁾ with their ground state (7 atoms, 5×5×5 k-mesh, 9×9×9 k-mesh for the density and further k-points of its own for the field's response): 84 s on 16 vCPUs (AMD EPYC).", "r²SCAN DFPT Γ-point phonons, permittivity and Born charges with their ground state (7 atoms, 5×5×5 k-mesh, 7×7×7 k-mesh for the density and further k-points of its own for the field's response): 27 s on 16 vCPUs (AMD EPYC).", "Together these used 30 vCPU-minutes."]}}